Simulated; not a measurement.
{"title": "A matched pair for the selective deposition of Mo: MoCl₅, with benzotriazole as the inhibitor, on Mo(110) and on Si₃N₄", "precursor": "MoCl₅ [molybdenum pentachloride]", "inhibitor": "benzotriazole", "co-reactant": "H₂ [hydrogen]", "series": ["Selective deposition: MoCl₅ [molybdenum pentachloride], after each inhibitor, on two surfaces. The first is bare Mo(110), and the second is amorphous Si₃N₄ with 4.3 NH₂ and 4.3 NH per nm²"], "method": "Plane-wave PAW DFT, on periodic slabs. Learned potentials quenched any glass and proposed the poses and paths, and r²SCAN+rVV10 refined the lowest, so it gives the structures, bond lengths and charges. The other functionals' energies are single points on those structures, with hybrids only where the slab has a gap. A lower pose or path may exist, and only a few sorts of first reaction were searched. On a layer those were up to three sorts at what is left of the surface, and one attack on the inhibitor.", "known_errors": "Such calculations failed our test of whether they predict a measured selectivity. A kinetic rule, which we fixed beforehand, turned their energies into a call of growth on one surface, on the other, or with no selectivity. It was right for 22 of 50 published cases (44%), where always saying “no selectivity” is right for 25. Of the 25 selective cases it got 6 and had 3 backwards, and it called 9 of the other 25 selective. Where all the functionals agreed it was right for 19 of 38. On 24 further cases it got 11, as does that same guess. This tests the slabs, the energies and that rule together, and says nothing of any one energy's accuracy. The simpler comparisons of rates that are given here weren't tested themselves, and neither they nor the methods' agreement should be read as a forecast of whether or where a film grows. Each surface is one small, ideal patch, which is taken to stay as it is. A rate is that of the most reactive site that was found, however scarce, so a face with few such sites can seem as reactive as one with many. Steps, grain boundaries, dirt, later reactions, the precursor's decomposition in the gas and the growth of nuclei are left out, so a ratio of first steps' rates isn't a film's selectivity. This method's transition states missed our check against measurements: r²SCAN+rVV10 put 18 of 19, mostly of small molecules on silicon and metals, lower against the gas than experiments do, and was off by 0.38 eV on average (76% of their mean size, or 3.7 decades in a rate at 250 °C), and rev-vdW-DF2 by 0.30 eV (59%). A second check judged r²SCAN+rVV10's mean errors by pass marks that we fixed beforehand. Its measurements are mostly of small molecules, and its desorptions mostly of weakly bound ones, near 200 K. The 55 free-energy barriers to desorption from metals were 22% off, mostly too high, which passes, but is no better than guessing one value for all (rev-vdW-DF2 was 30% off, mostly too low, and misses). Without Au and Ag r²SCAN+rVV10's error is 32%, which would miss. The 31 on bare oxides and graphite were 18% off, which passes (rev-vdW-DF2 was 29% off, and misses). The 20 prefactors of desorption were 1.5 decades off, mostly too high, which only just passes, but is no better than guessing one value for all. The 16 free-energy barriers to a first reaction on metals were 26% off, mostly too low, which misses (rev-vdW-DF2 was 26% off, mostly too low, and misses). The 14 free-energy barriers to a layer's decomposition on metals were 51% off, mostly too high, which misses, and is no better than guessing one value for all (rev-vdW-DF2 was 50% off, and misses). The worst was four times too high, in a perfect layer that left its fragments no free site, and 3 more layers gave no value. The 10 chances that a precursor reacts at a collision were 4.2 decades off, too high in 8, which misses, and is no better than guessing one value for all (rev-vdW-DF2 was 4.0 decades off, too high in 8, and misses). About half of those references are our estimates from the dose that saturates a face, whereas the calculation is for its best site. The 12 chances that H₂ or CH₄ reacts at a collision with a metal were 1.6 decades off, too high in 12, which passes (rev-vdW-DF2 was 1.0 decades off, too high in 10, and passes). The 43 full layers' densities were 27% off, which misses. On metals the outcome was right for 42 of 43 molecules that react on heating, and 18 of 27 that leave whole, which misses. Another 5 of its slowest cases hadn't ended. No rate was checked for a precursor of Mo, Ru or Hf, on a native oxide, or for any precursor on a layer. The Si₃N₄ slab isn't in its lowest form. The values here count from the slab as it was prepared, unless they say otherwise.", "definitions": "Energies are electronic ones, in eV, with no zero-point term. A binding energy, a top and a reaction energy count from the surface and the molecule apart, and are negative where they lie lower. A reaction's top is its highest saddle, or what stands in for one, and its products may lie higher still. Its barrier is that top above the whole molecule's bound state, as it's given. No barrier was searched between that state and the gas or a path's start, so the desorption barrier is taken as the binding's size. A reaction's values are those of the site where its path was followed, and its product may lie lower at another. A table of the fastest reaction's rates takes each method's own fastest at each temperature. But on a layer each reaction's way in from the gas was followed too, and gives the top where it's the harder step. A layer's loss counts from the intact layer, with any co-reactant apart. It's that of one of the better-held molecules, so a weaker one may go sooner, and the last ones later. A method that has no value for it is given r²SCAN+rVV10's in the fates. Those and the uptakes are a freshly dosed layer's, before any co-reactant. A star marks what is bound to the surface, and ·H a molecule or ligand that has taken up a hydrogen.", "rates": {"about": "Rates are by transition-state theory, from each named method's energies on r²SCAN+rVV10's structures, with a value for each temperature. The spread is the range of the methods' logarithms. rev-vdW-DF2 and optB88-vdW are close kin, so their agreement shows little. Gases are ideal, with their translation, rigid rotation, symmetry number and spin. Calculated vibrations are r²SCAN+rVV10's harmonic ones, of the whole molecule and of the surface's light atoms that it engages. A small imaginary one counts as real, and any under 50 cm⁻¹ is raised to that. Vibrations from the clean face are r²SCAN+rVV10's harmonic ones for the same sort of state without the inhibitor, so they leave out any entropy that crowding takes. Estimated vibrations come from a rule of ours, which turns a gas's rigid motions into soft vibrations and is fitted to calculated ones, so their prefactors are only typical ones. On 919 calculated states, most of them outside that fit, it misses the free energy's thermal part by 12% on average (about 13-fold in a rate at 280 °C), and by far more with bulky ligands, so it's shifted to match a like calculated state where there is one. Every site is taken to cover 0.2 nm², to match the calculated one, to ignore its neighbours and to trap each molecule that strikes it while it's empty. Desorption follows from that by detailed balance. “At once” marks a constant over kT/h, about 10¹³ s⁻¹, where this theory fails and no spread is given. A reaction's rate is how fast an unreacted site is converted for good, if that were its only reaction. A product can fall back until its by-product leaves, or until a further step uses it up, which is assumed to take a second. Only the time that a site spends unreacted is counted, so a rate can exceed that step's. A reaction with no barrier, whose product lies below the bound molecule, is taken straight from the gas, with no wait as that molecule, so its rate is an upper limit. A layer's group that leaves as a molecule counts as lost only once it's in the gas. An H atom that splits off an arriving molecule on a metal is assumed not to return. The rate includes the wait for a molecule, so it can't exceed the collisions, and methods that all reach that limit may still differ on the barrier. Tunnelling, other conformers and a weakly bound molecule's free gliding are left out, so the spread isn't the whole error. These are single steps on an ideal face, and not rates of growth.", "celsius": [250, 400, 550], "pressures_Pa": {"inhibitor": 100, "co-reactant": 100}}, "surfaces": {"Mo(110)": {"is": "bare Mo(110)", "work_function_eV": {"r²SCAN+rVV10": 4.74}}, "Si₃N₄": {"is": "amorphous Si₃N₄ with 4.3 NH₂ and 4.3 NH per nm²", "note": "This is one patch of 1.2 nm² of one glass, whose sites differ from each other and from other patches'. Its top has tetrahedra that share an edge, which may be unusually reactive.", "slab's_band_edges_from_the_vacuum_eV": {"r²SCAN+rVV10": {"highest_filled": -4.53, "lowest_empty": -0.76}, "HSE06-D3(BJ)": {"highest_filled": -5.15, "lowest_empty": -0.75}}}}, "precursor_on_the_clean_surfaces": {"Mo(110)": {"cell": "1.12 nm², 64 atoms before the gas, 3×3 k-points and 510 eV", "doubts": ["Some of these results are doubtful; see the notes after them."], "whole_molecule": {"held_by": "4 bonds between its Mo and the face's Mo and 8 bonds between its Cl and the face's Mo", "shortest_distances_Å": {"its Mo to the face's Mo": 2.58, "its Cl to the face's Mo": 2.41}, "its_most_stretched_bond": "Mo–Cl, by 16%", "bader_charge_of_the_bound_molecule_e": -1.8, "binding_energy_eV": {"r²SCAN+rVV10": -6.78, "rev-vdW-DF2": -6.31, "optB88-vdW": -6.23, "spread": "0.55 eV (8%)"}, "vibrations": "calculated", "desorption": {"log10_prefactor_per_second_at_400_C": 17.4, "log10_rate_constant_per_second": {"r²SCAN+rVV10": [-46.6, -32.3, -23.3], "rev-vdW-DF2": [-42.0, -28.8, -20.4], "optB88-vdW": [-41.3, -28.2, -19.9], "spread": [5.3, 4.1, 3.4]}}}, "fastest_reaction_by_r²SCAN+rVV10_at_400_C": {"equation": "MoCl₅ → MoCl₄* + Cl*", "doubts": ["Some of these results are doubtful; see the notes after them."], "sort": "scission of its Mo–Cl bond", "bader_charge_of_the_gas's_atoms_at_its_end_e": -2.19, "reaction_energy_eV": {"r²SCAN+rVV10": -7.56, "rev-vdW-DF2": -6.98, "optB88-vdW": -6.85, "spread": "0.71 eV (9%)"}, "vibrations": "calculated", "notes_on_the_results": {"doubts": ["No barrier was found on the path to its product, so its rate is an upper limit."]}}, "notes_on_the_results": {"doubts": ["The search for poses also met a reacted state (MoCl₅ → MoCl₃* + Cl* + Cl*) at about -7.7 eV in r²SCAN+rVV10, below the bound molecule and every product on the surface that is given. No path to it is given, so the molecule may be held more firmly than these values and rates suggest."]}}, "Si₃N₄": {"doubts": ["Some of these results are doubtful; see the notes after them."], "whole_molecule": {"held_by": "1 bond between its Mo and the face's N and 2 hydrogen bonds between its Cl and the face's H", "shortest_distances_Å": {"its Mo to the face's N": 1.88, "its Cl to the face's H": 2.08}, "its_most_stretched_bond": "Mo–Cl, by 10%", "bader_charge_of_the_bound_molecule_e": -0.68, "binding_energy_eV": {"r²SCAN+rVV10": -2.49, "rev-vdW-DF2": -2.27, "optB88-vdW": -2.47, "HSE06-D3(BJ)": -2.83, "spread": "0.56 eV (22%)"}, "vibrations": "calculated", "desorption": {"log10_prefactor_per_second_at_400_C": 18.3, "log10_rate_constant_per_second": {"r²SCAN+rVV10": [-4.3, 0.8, 3.9], "rev-vdW-DF2": [-2.2, 2.4, 5.2], "optB88-vdW": [-4.1, 0.9, 4.1], "HSE06-D3(BJ)": [-7.5, -1.8, 1.9], "spread": [5.3, 4.2, 3.3]}}}, "fastest_reaction_by_r²SCAN+rVV10_at_400_C": {"equation": "N–H* + MoCl₅ → N–MoCl₄* + HCl", "sort": "exchange of its Cl with the face's N–H", "lengths_at_its_top_Å": {"N–H, parting": 3.25, "Mo–Cl, parting": 3.53, "Mo–N, forming": 1.92}, "vibrations": "calculated", "log10_prefactor_per_second_at_400_C": 12.4, "notes_on_the_results": {"doubts": ["At its path's end the HCl has given its proton to another atom, so its desorption energy includes its forming again."]}}, "other_reactions": [{"equation": "MoCl₅ → MoCl₅*, with new covalent bonds", "r²SCAN+rVV10": {"reaction_energy_eV": -1.59}, "notes_on_the_results": {"doubts": ["At 400 °C its product mostly falls back."]}}], "notes_on_the_results": {"doubts": ["One of the face's protons moved to, or well towards, another atom under the bound molecule. The binding includes that, and no barrier to it was searched for."]}}}, "inhibitor_on_the_clean_surfaces": {"Mo(110)": {"cell": "1.12 nm², 64 atoms before the gas, 3×3 k-points and 510 eV", "whole_molecule": {"held_by": "9 bonds between its C and the face's Mo and 4 bonds between its N and the face's Mo", "shortest_distances_Å": {"its C to the face's Mo": 2.19, "its N to the face's Mo": 2.18}, "its_most_stretched_bond": "N–N, by 11%", "bader_charge_of_the_bound_molecule_e": -1.73, "binding_energy_eV": {"r²SCAN+rVV10": -4.09, "rev-vdW-DF2": -3.72, "optB88-vdW": -3.49, "spread": "0.60 eV (15%)"}, "vibrations": "calculated", "desorption": {"log10_prefactor_per_second_at_400_C": 19.1, "log10_rate_constant_per_second": {"r²SCAN+rVV10": [-20.4, -11.6, -6.0], "rev-vdW-DF2": [-16.8, -8.8, -3.7], "optB88-vdW": [-14.6, -7.1, -2.4], "spread": [5.8, 4.5, 3.6]}}}, "fastest_reaction_by_r²SCAN+rVV10_at_400_C": {"equation": "benzotriazole → C₆H₄N₃* + H*, by C–H scission", "doubts": ["Some of these results are doubtful; see the notes after them."], "sort": "scission of one of its C–H bonds", "lengths_at_its_top_Å": {"C–H, parting": 1.59}, "bader_charge_of_the_gas's_atoms_at_its_end_e": -2.37, "vibrations": "calculated and estimated", "log10_prefactor_per_second_at_400_C": 13.3, "notes_on_the_results": {"doubts": ["By r²SCAN+rVV10 at 400 °C its H could return within a second, so its rate holds only if that H is carried off."]}}, "other_reactions": [{"equation": "benzotriazole → C₆H₅N₃*, with its ring open"}, {"equation": "benzotriazole → C₆H₄N₃* + H*, by N–H scission", "doubts": ["Some of these results are doubtful; see the notes after them."], "notes_on_the_results": {"doubts": ["Its reaction energy is that of a lower form of the product, to which no way was calculated."]}}]}, "Si₃N₄": {"whole_molecule": {"held_by": "1 hydrogen bond between its H and the face's N and 1 hydrogen bond between its N and the face's H", "shortest_distances_Å": {"its H to the face's N": 1.96, "its N to the face's H": 2.17}, "bader_charge_of_the_bound_molecule_e": -0.03, "binding_energy_eV": {"r²SCAN+rVV10": -1.09, "rev-vdW-DF2": -1.03, "optB88-vdW": -1.2, "HSE06-D3(BJ)": -1.16, "ωB97M-V": -1.14, "spread": "0.17 eV (16%)"}, "vibrations": "calculated", "desorption": {"log10_prefactor_per_second_at_400_C": 16.9, "log10_rate_constant_per_second": {"r²SCAN+rVV10": [7.7, 9.8, 11.1], "rev-vdW-DF2": [8.2, 10.2, 11.4], "optB88-vdW": [6.7, 9.0, 10.4], "HSE06-D3(BJ)": [7.0, 9.2, 10.6], "ωB97M-V": [7.2, 9.4, 10.7], "spread": [1.2, 1.0]}}}, "fastest_reaction_by_r²SCAN+rVV10_at_400_C": {"equation": "NH₂* + benzotriazole → C₆H₄N₃* + NH₃", "doubts": ["Some of these results are doubtful; see the notes after them."], "sort": "condensation of its N–H with the face's N–H group", "lengths_at_its_top_Å": {"N–H, parting": 2.52, "H–N, forming": 1.01, "Si–N, forming": 1.85}, "desorption_barrier_of_the_by_product_eV": {"r²SCAN+rVV10": 0.53, "rev-vdW-DF2": 0.49, "optB88-vdW": 0.54, "HSE06-D3(BJ)": 0.54, "ωB97M-V": 0.52, "spread": "0.05 eV (9%)"}, "vibrations": "calculated", "log10_prefactor_per_second_at_400_C": 12.9, "notes_on_the_results": {"doubts": ["Its saddle is very loose, or another motion's."]}}, "other_reactions": [{"equation": "benzotriazole → C₆H₄N₃* + H*, by N–H scission, opening one of the face's Si–N bonds", "notes_on_the_results": {"doubts": ["At 400 °C its product mostly falls back."]}}]}}, "inhibitor_layers": {"Mo(110)": {"form": "a layer of C₆H₅N₃ from benzotriazole, held by N–Mo and C–Mo bonds (benzotriazole → C₆H₅N₃*)", "molecules_in_the_cell": 3, "molecules_per_nm2": 2.0, "height_Å": 2.8, "bonds_to_the_face": {"C–Mo": {"for_each_molecule": 8.0, "mean_Å": 2.45}, "N–Mo": {"for_each_molecule": 6.3, "mean_Å": 2.16}}, "share_of_the_face_hidden_from_above": 0.85, "widest_opening_from_above_Å": 1.9, "widest_opening_with_one_missing_Å": 7.2, "energy_of_adding_the_first_eV": {"r²SCAN+rVV10": -6.18, "rev-vdW-DF2": -5.77, "optB88-vdW": -5.56, "spread": "0.62 eV (10%)"}}, "Si₃N₄": {"form": "a layer of C₆H₄N₃ from benzotriazole, held by N–Si bonds, in place of some of the face's NH₂ (benzotriazole + NH₂* → C₆H₄N₃* + NH₃)", "molecules_in_the_cell": 4, "molecules_per_nm2": 3.4, "height_Å": 5.2, "bonds_to_the_face": {"N–Si": {"for_each_molecule": 1.0, "mean_Å": 1.82}}, "hydrogen_bonds": {"the face's N–H to its N": {"for_each_molecule": 1.0, "mean_Å": 2.01}}, "share_of_the_face_hidden_from_above": 0.81, "widest_opening_from_above_Å": 2.6, "widest_opening_with_one_missing_Å": 3.7, "face's_protons_left_in_the_cell": {"N–H": 7}, "energy_of_adding_the_first_eV": {"r²SCAN+rVV10": -0.5, "rev-vdW-DF2": -0.49, "optB88-vdW": -0.61, "HSE06-D3(BJ)": -0.56, "ωB97M-V": -0.54, "spread": "0.12 eV (24%)"}, "loss_by_heat": {"equation": "C₆H₄N₃* + H* → benzotriazole", "doubts": ["Some of these results are doubtful; see the notes after them."], "reaction_energy_with_the_by_product_in_the_gas_eV": {"r²SCAN+rVV10": 3.75, "rev-vdW-DF2": 3.48, "optB88-vdW": 3.74, "HSE06-D3(BJ)": 3.89, "ωB97M-V": 3.9, "spread": "0.42 eV (11%)"}, "vibrations": "calculated", "log10_rate_per_molecule_per_second": {"r²SCAN+rVV10": [-19.4, -11.4, -6.5], "rev-vdW-DF2": [-16.5, -9.4, -5.1], "optB88-vdW": [-19.0, -11.0], "HSE06-D3(BJ)": [-21.1, -12.7, -7.5], "ωB97M-V": [-21.4, -12.8, -7.6]}, "notes_on_the_results": {"doubts": ["Its path passes through a minimum at -0.18 eV in r²SCAN+rVV10, and its rate includes the wait there, with another state's vibrations standing in for that minimum's.", "Its saddle is very loose, or another motion's.", "The layer is crowded, in that its weakest molecule gains 0.5 eV less than a lone one in r²SCAN+rVV10. Any one molecule's loss can relieve that, so a fast loss may only thin the layer."]}}, "loss_by_H₂": {"equation": "C₆H₄N₃* + H₂ → benzotriazole + H*", "doubts": ["Some of these results are doubtful; see the notes after them."], "reaction_energy_with_the_by_product_in_the_gas_eV": {"r²SCAN+rVV10": 1.2, "rev-vdW-DF2": 1.09, "optB88-vdW": 1.36, "HSE06-D3(BJ)": 1.19, "ωB97M-V": 1.32, "spread": "0.27 eV (22%)"}, "vibrations": "calculated", "log10_rate_per_molecule_per_second": {"r²SCAN+rVV10": [-18.9, -14.0, -10.8], "rev-vdW-DF2": [-18.5, -13.7, -10.6], "optB88-vdW": [-19.2, -14.2, -11.0], "HSE06-D3(BJ)": [-18.5, -13.7, -10.6], "ωB97M-V": [-20.7, -15.4, -12.0], "spread": [2.2, 1.7]}, "notes_on_the_results": {"doubts": ["The layer is crowded, in that its weakest molecule gains 0.5 eV less than a lone one in r²SCAN+rVV10. Any one molecule's loss can relieve that, so a fast loss may only thin the layer."]}}}}, "precursor_on_a_full_layer": {"Mo(110)": {"cell": "1.54 nm², with 130 atoms in the slab and its layer, 2×2 k-points and a cutoff of 510 eV", "doubts": ["Some of these results are doubtful; see the notes after them."], "not_searched": ["No further reaction was searched, since in the learned potential the precursor reacts freely with the face itself."], "whole_molecule": {"held_by": "bonding of its Mo to an inhibitor's N, bonding of its Cl to the face's Mo and hydrogen bonding of its Cl to an inhibitor's H", "shortest_distances_Å": {"its Cl to the face's Mo": 2.52, "its Mo to an inhibitor's N": 2.18}, "bader_charge_of_the_bound_molecule_e": -1.24, "binding_energy_eV": {"r²SCAN+rVV10": -3.9, "rev-vdW-DF2": -3.14, "optB88-vdW": -3.28, "spread": "0.76 eV (19%)"}, "vibrations": "estimated", "desorption": {"log10_prefactor_per_second_at_400_C": 18.1, "log10_rate_constant_per_second": {"r²SCAN+rVV10": [-18.2, -10.1, -5.0], "rev-vdW-DF2": [-10.9, -4.4, -0.3], "optB88-vdW": [-12.3, -5.5, -1.2], "spread": [7.3, 5.7, 4.7]}}}, "fastest_reaction_by_r²SCAN+rVV10_at_400_C": {"equation": "MoCl₅ → MoCl₄* + Cl*", "doubts": ["Some of these results are doubtful; see the notes after them."], "sort": "scission of its Mo–Cl bond", "reaction_energy_eV": {"r²SCAN+rVV10": -4.53, "rev-vdW-DF2": -4.14, "optB88-vdW": -4.55, "spread": "0.41 eV (9%)"}, "vibrations": "from the clean face and estimated", "notes_on_the_results": {"doubts": ["No barrier was found on the path to its product, so its rate is an upper limit.", "That nothing hinders its way from the gas is the learned potential's finding alone.", "The search moved inhibitors by up to 3.8 Å across the face, and the energies include that. No barrier to those moves was calculated, so the layer may block more than this shows."]}}, "other_reactions": [{"equation": "MoCl₅ → its products* (Mo–Cl parted)", "doubts": ["Some of these results are doubtful; see the notes after them."], "r²SCAN+rVV10": {"reaction_energy_eV": -2.96}, "notes_on_the_results": {"doubts": ["No barrier was found.", "At 400 °C its product mostly falls back.", "That nothing hinders its way from the gas is the learned potential's finding alone."]}}], "notes_on_the_results": {"doubts": ["The search moved inhibitors by up to 1.6 Å across the face, and the energies include that. No barrier to those moves was calculated, so the layer may block more than this shows."]}}, "Si₃N₄": {"not_searched": ["The clean face's reaction MoCl₅ → MoCl₅*, with new covalent bonds wasn't searched here."], "whole_molecule": {"held_by": "no bond or hydrogen bond, going by distances", "shortest_distances_Å": {"its Cl to an inhibitor's H": 2.8}, "height_of_its_Mo_above_the_undisturbed_layer's_highest_heavy_atom_Å": 0.8, "bader_charge_of_the_bound_molecule_e": -0.18, "binding_energy_eV": {"r²SCAN+rVV10": -0.72, "rev-vdW-DF2": -0.65, "optB88-vdW": -0.92, "HSE06-D3(BJ)": -0.83, "spread": "0.27 eV (38%)"}, "vibrations": "estimated", "desorption": {"log10_prefactor_per_second_at_400_C": 16.5, "log10_rate_constant_per_second": {"r²SCAN+rVV10": [11.0, 12.3, 13.0], "rev-vdW-DF2": [11.7, 12.8, "at once"], "optB88-vdW": [9.0, 10.7, 11.8], "HSE06-D3(BJ)": [9.9, 11.4, 12.3], "spread": [2.7, 2.1, null]}}}, "other_reactions": [{"equation": "N–H* + MoCl₅ → N–MoCl₄* + HCl", "doubts": ["Some of these results are doubtful; see the notes after them."], "r²SCAN+rVV10": {"reaction_energy_with_the_by_product_in_the_gas_eV": 0.81}, "notes_on_the_results": {"doubts": ["Its saddle wasn't followed down to the reactants and the products.", "At its path's end the by-product is still bonded to a five-fold atom, so that is only an intermediate, and a higher saddle may follow.", "Other bonds changed too, or an inhibitor was pushed up, and the energies include that."]}}]}}, "precursor_on_a_layer_with_one_molecule_missing": {"Mo(110)": {"cell": "1.54 nm², with 116 atoms in the slab and its layer, 2×2 k-points and a cutoff of 510 eV", "not_searched": ["No further reaction was searched, since in the learned potential the precursor reacts freely with the face itself."], "whole_molecule": "No adsorbed state in which it stays whole is given.", "fastest_reaction_by_r²SCAN+rVV10_at_400_C": {"equation": "MoCl₅ → MoCl₄* + Cl*, where the product has changes beyond this equation (1 more Cl parted from the Mo)", "doubts": ["Some of these results are doubtful; see the notes after them."], "sort": "scission of its Mo–Cl bond", "reaction_energy_eV": {"r²SCAN+rVV10": -7.27, "rev-vdW-DF2": -6.74, "optB88-vdW": -6.61, "spread": "0.66 eV (9%)"}, "vibrations": "from the clean face", "notes_on_the_results": {"doubts": ["No barrier was found on the path to its product, so its rate is an upper limit.", "That nothing hinders its way from the gas is the learned potential's finding alone.", "Other bonds changed too, or an inhibitor was pushed up, and the energies include that."]}}, "other_reactions": [{"equation": "MoCl₅ → its products* (Mo–Cl parted)", "doubts": ["Some of these results are doubtful; see the notes after them."], "r²SCAN+rVV10": {"reaction_energy_eV": -7.44}, "notes_on_the_results": {"doubts": ["No barrier was found.", "That nothing hinders its way from the gas is the learned potential's finding alone."]}}], "notes_on_the_results": {"doubts": ["No sound bound state of the whole precursor was found, but a pose reacted as DFT relaxed it."]}}, "Si₃N₄": {"doubts": ["Some of these results are doubtful; see the notes after them."], "not_searched": ["The clean face's reaction MoCl₅ → MoCl₅*, with new covalent bonds wasn't searched here."], "whole_molecule": {"held_by": "bonding of its Mo to the face's N and hydrogen bonding of its Cl to the face's H", "shortest_distances_Å": {"its Cl to the face's H": 2.39, "its Mo to the face's N": 2.32}, "height_of_its_Mo_above_the_undisturbed_layer's_highest_heavy_atom_Å": -2.9, "bader_charge_of_the_bound_molecule_e": -0.24, "binding_energy_eV": {"r²SCAN+rVV10": -1.24, "rev-vdW-DF2": -1.07, "optB88-vdW": -1.44, "HSE06-D3(BJ)": -1.43, "spread": "0.37 eV (30%)"}, "vibrations": "estimated", "desorption": {"log10_prefactor_per_second_at_400_C": 19.1, "log10_rate_constant_per_second": {"r²SCAN+rVV10": [7.5, 10.1, 11.7], "rev-vdW-DF2": [9.2, 11.4, 12.8], "optB88-vdW": [5.7, 8.7, 10.6], "HSE06-D3(BJ)": [5.7, 8.7, 10.6], "spread": [3.5, 2.7, 2.2]}}}, "other_reactions": [{"equation": "[C₆H₄N₃]* + MoCl₅ → Cl* + [C₆H₄N₃]MoCl₄, where the inhibitor's group is in square brackets", "r²SCAN+rVV10": {"reaction_energy_with_the_by_product_in_the_gas_eV": 0.26}}], "notes_on_the_results": {"doubts": ["D3's coefficients for Mo switch near these structures, by a step of about 0.09 eV for each such atom, so HSE06-D3(BJ)'s values are less sure."]}}}, "comparison": {"about": "These are calculated steps on ideal slabs, and no forecast of whether or where a film grows, even where the methods agree. A rule that we built on such steps called 22 of 50 published cases of selective deposition rightly (44%), where always saying “no selectivity” gets 25. What follows comes from the same states as the rates above. The precursor's uptake is how often an empty site gains it for at least a second. Where the bound molecule stays that long, every collision is assumed to count, less any that a calculated saddle before that state turns back. Otherwise it's the collisions times the chance of its likeliest reaction that leaves its central atom there. It has a range where a product can fall back or carry that atom off, or where the whole molecule, if it ignored its neighbours, would fill most sites but leaves within a second, as the further step that uses that state up takes a second or no time. Where r²SCAN+rVV10 has a by-product leave within that second, its calculated exit is the further step, and gives no range. By our own criterion the inhibitor stays where a lone molecule takes the layer's form within 100 s at 100 Pa, and then can't return to the gas within a second. A form that loses an H to a metal, or an acidic one to a bare metallic nitride's N or a metal's adsorbed O (whose hop to the metal is assumed), stays instead unless it's over 0.2 eV uphill in free energy, with that H adsorbed or gone as H₂ at 0.1 Pa, and always where we lack the H's energy. The layer is then taken to be complete, unless heat removes one of its molecules, or takes one over the top of a scission on a metal (other than a β hydrogen's), within a second, which may only thin it, and the precursor then has no rate. Nor has it where a form that wouldn't last crosses such a top, or loses one of two fragments other than H, sooner than it returns to the gas. Otherwise, where no form stays the surface is taken to be clean, though a few molecules may still break there, and where only another form does, whose layer wasn't calculated, the precursor has no rate. A layer is full by our own cut-off on what a further molecule gains, and a missing molecule's site is as it was before the inhibitor came. Further bonds, cross-links and reactions of a molecule's leftover ligands are left out, and only a few sorts of loss were searched. A form that has given off a by-product is assumed not to return, though on a hydroxylated oxide it might, by taking a neighbouring OH's proton.", "the_inhibitor's_fate": {"Mo(110)": {"note": "These leave out its decomposition, which has no calculated rate.", "r²SCAN+rVV10": ["stays unless it decomposes", "stays unless it decomposes", "stays unless it decomposes"], "rev-vdW-DF2": ["stays unless it decomposes", "stays unless it decomposes", "stays unless it decomposes"], "optB88-vdW": ["stays unless it decomposes", "stays unless it decomposes", "stays unless it decomposes"]}, "Si₃N₄": {"r²SCAN+rVV10": ["stays", "stays", "stays"], "rev-vdW-DF2": ["stays", "stays", "stays"], "optB88-vdW": ["stays", "stays", "stays"], "HSE06-D3(BJ)": ["stays", "stays", "stays"], "ωB97M-V": ["stays", "stays", "stays"]}}, "log10_of_the_precursor's_uptake_on_Mo(110)_over_that_on_Si₃N₄": {"without the inhibitor": {"r²SCAN+rVV10": [0.0, 0.1, 0.5], "rev-vdW-DF2": [0.0, 0.5, "0.4 to 1.4"], "optB88-vdW": [0.0, 0.0]}}, "at_400_C": {"the inhibitor": "By r²SCAN+rVV10, on Mo(110) the inhibitor stays unless it decomposes, and on Si₃N₄ it stays. On Mo(110) one more molecule would still lower the free energy, by about 1.0 eV, so a real layer is probably denser, and may block better. On Mo(110) no rate is given for the layer's loss by heat or H₂. The film's own surface is like Mo(110), so in this model further doses of the inhibitor would fare on the film as they do there.", "without the inhibitor": "By r²SCAN+rVV10, on Mo(110) the precursor binds by 6.8 eV and stays, and is assumed to be taken up at every collision, which is an upper limit, as any barrier on its way in is left out. On Si₃N₄ the precursor is taken up by reacting (N–H* + MoCl₅ → N–MoCl₄* + HCl), at about 10^4 s⁻¹. On Si₃N₄ that uptake is an empty site's, but most sites hold the whole molecule, and so react at about 10^2 s⁻¹. Its calculated uptake is within tenfold on the two by all 3 methods. It's over 1 s⁻¹ on both by all 3 methods."}}, "run_times": {"about": "Measured hours of all the calculations that this pair draws on, most of which other records share. A card is a GPU.", "programs": ["dft", "dft", "PET-MAD-S 1.6.0", "simple-dftd3 1.7"], "r²SCAN+rVV10": {"core_hours": 834.84}, "rev-vdW-DF2": {"core_hours": 77.48}, "optB88-vdW": {"core_hours": 98.38}, "HSE06-D3(BJ)": {"core_hours": 3.54, "card_hours": 0.27}, "ωB97M-V": {"core_hours": 7.4, "card_hours": 0.21}, "searches, and other runs": {"core_hours": 440.53, "card_hours": 0.26}}}